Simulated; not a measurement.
{"formula": "SrAu3Al4", "space_group": "P4/mmm", "property": "plasma frequency and Fermi velocity", "method": {"name": "r²SCAN", "program": "The DFT code and BoltzTraP2 26.3.1", "known_error": "In our tests on 28 metals, its plasma frequencies missed the measured ones by 13% in the median and were mostly too high, most of all in the magnets Fe and FeSn, at 1.7 and 2.6 times the measured."}, "notes": ["BoltzTraP2 interpolated the bands from 312 irreducible k-points. The sums over the Fermi surface are at 300 K, without spin–orbit coupling. The plasma frequency is Drude's, unscreened. All electrons are taken to have one mean free path λ, which isn't calculated. Correlations that make electrons heavier are left out."], "structure": {"cell": {"a": 4.295, "c": 8.737}, "sites": [["Sr", "1a", 0, 0, 0], ["Au", "1b", 0, 0, 0.5], ["Au", "2h", 0.5, 0.5, 0.1647], ["Al", "4i", 0, 0.5, 0.3312]], "relaxed_in": "r²SCAN", "starting_structure": "a calculated one from the Alexandria database"}, "values": {"plasma_frequency_eV": 6.07, "rms_fermi_velocity_1e5_m_per_s": 8.71, "resistivity_times_mean_free_path_1e-16_ohm_m2": 12.2, "lowest_plasma_frequency_eV": 4.57, "highest_plasma_frequency_eV": 6.7, "resistivity_times_mean_free_path_along_best_axis_1e-16_ohm_m2": 9.94, "resistivity_times_mean_free_path_along_worst_axis_1e-16_ohm_m2": 21.9}, "ground_state": {"method": "r²SCAN", "program": "dft", "energy_above_hull_meV_per_atom": 0, "magnetic_order": "none"}, "notes_on_the_results": {"notes": ["The plasma frequency is 6.70 eV in the ab plane and 4.57 along c, with a root mean square of 6.07. On their own k-mesh, these sums have 0.37 states per eV and atom at the Fermi level.", "The resistivity times λ is 9.94 × 10⁻¹⁶ Ω m² in the ab plane and 21.9 along c, with a harmonic mean of 12.2."]}, "run_times": {"this_property": ["r²SCAN single point with band energies, 2 runs (8 atoms, 294 k-points): 15 s (bands at 60 k-points) and 18 s (bands at 126 k-points) on 4 vCPUs (AMD EPYC).", "r²SCAN single point with band energies, 3 runs (8 atoms, 294 k-points): from 12 s (bands at 312 k-points) to 14 s (bands at 320 k-points) on 16 vCPUs (AMD EPYC), summing to 38 s.", "BoltzTraP2, band interpolation and Boltzmann transport, 3 runs (8 atoms, 5 bands): from 10 s (60 irreducible k-points) to 16 s (312 irreducible k-points) on 4 vCPUs (AMD EPYC), summing to 40 s.", "Together these used 15 vCPU-minutes."]}}